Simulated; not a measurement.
{"material": "amorphous SiO₂/largely crystalline HfO₂ with an oxide layer of 50% Ce and 50% Ga", "family": "dipole layers between amorphous silica and largely crystalline hafnia", "design": {"dopant": "Ce", "codopant": "Ga", "share": 50}, "added_cations_1e14_per_cm2": {"Ce": 3.63, "Ga": 3.63}, "method": "Learned potentials made this structure. NEP89 quenched the two films, and PET-MAD relaxed them, and then, with every mass set to 25 u, melted the middle of the stack at 5000 K, held it at 3200 K for 4.5 ps, cooled it to 1400 K in 9 ps and then to 100 K, and relaxed it. r²SCAN at 500 eV (PAW, Γ point, dipole correction) then relaxed it for up to 12 steps, towards 0.12 eV/Å. Atoms tagged 0 stayed where the potentials put them, and those tagged 2 moved as one body. The undoped stacks' and crystalline oxides' values were calculated beforehand in the DFT code, with the same PAW files. A threshold shift is the vacuum step of a blank, which is the same stack with a layer of HfO₂, less this stack's.", "check_against_measurements": "This method missed its check: for six elements, differences between mean shifts were 0.32 V off, where 0.25 was allowed and predicting no change gives 0.44. That supports a large change's direction, and not its size. The other quantities are unchecked. No measured shift was compared for Ce. No measured shift was compared for Ga.", "limits": "There is no silicon channel, gate metal or fixed charge, and the layer was put at the interface by hand. The potentials have no explicit long-range electrostatics. PET-MAD's energies favour large dipoles more than r²SCAN's do, so it probably exaggerates differences between layers. The slab's free faces can set its gap. The melt's height is fixed by an assumed volume for each oxide, which the added thickness mostly repeats.", "note": "This is one small glass. Its step scatters from glass to glass by 0.6 to 1.2 V, depending on the layer, so only the mean of many is a prediction. A state's shares are as the DFT code divides it among the atoms, and another division would give other shares.", "zero_of_the_shifts": "The blank only adds HfO₂ to HfO₂, which should shift nothing, yet its vacuum step lies 0.26 ± 0.05 V from that of the stack with no layer, for an unknown cause. So the zero of these shifts is unsure by about that much, and those from the blank were mostly more negative than the measured ones. This layer's mean shift is negative from the blank and positive from the stack with no layer, so the calculation doesn't show which way it moves a threshold.", "threshold_shift_of_all_cells_V": {"mean": -0.253, "standard_error": 0.059, "cells": 126, "mean_from_the_stack_with_no_layer": 0.024}, "r2SCAN": {"vacuum_step_hafnia_less_silica_eV": -1.853, "slab_gap_eV": 1.668, "highest_filled_state_shares": {"O": 0.93, "Si": 0.02, "Hf": 0.01, "Ce": 0.03, "Ga": 0.02}, "lowest_empty_state_shares": {"O": 0.05, "Si": 0.0, "Hf": 0.0, "Ce": 0.95, "Ga": 0.0}, "threshold_shift_V": 0.682, "largest_force_left_eV_per_angstrom": 0.109, "dopants": {"Ce": {"effective_coordination_number": 4.2, "oxygen_bond_angstrom": 2.185, "share_of_its_oxygens_on_Si": 0.29, "share_of_its_oxygens_on_Hf": 0.57}, "Ga": {"effective_coordination_number": 3.89, "oxygen_bond_angstrom": 1.86, "share_of_its_oxygens_on_Si": 0.38, "share_of_its_oxygens_on_Hf": 0.31}}, "Si_O_Si_bridges": 41, "oxygens_on_one_Si": 14, "O_O_bonds": 0}, "structure_from_the_learned_potentials": {"cell_angstrom": [10.5, 10.5, 29.0], "elements": "O O O O O Si Si O O O O O O O Si O O Si O O O Si Si Si Si O O Si O O O Si O Si O O O O O O O Si O O O Si O Si O O Si Si O O Si O Si O O Si Si O O O Si O Si O O Si O Si Hf Hf Hf Hf Hf O O O O Hf O O Hf O Hf Hf Hf O O O O Hf O Hf O O O O O O O O O O O O O O O Hf Hf O Hf O Hf O O O Hf O Hf O O O O Hf O Hf O Hf Hf Hf O O O O O O O O O Hf O Ce O O O Ce Ce O O O Ga Ga O Ce O Ga O Ga O O O O", "tags": "1110111100111110000111101000101100000110110110000100000100101100011000012121212121222121221112221112222122112112122122121111221111112122122122111111111111111111111111", "positions_angstrom": [[0.669, 6.919, 12.883], [2.061, 7.593, 10.539], [2.408, 4.619, 10.01], [6.349, 4.383, 5.843], [7.002, 8.856, 9.532], [2.081, 7.322, 12.158], [2.575, 4.566, 11.618], [2.667, 8.543, 12.988], [3.03, 7.819, 6.196], [0.044, 4.913, 8.574], [10.301, 0.402, 9.925], [6.107, 3.291, 13.179], [7.732, 1.019, 10.563], [8.363, 4.935, 10.966], [0.462, 1.252, 12.954], [4.617, 9.996, 6.364], [5.6, 1.878, 5.85], [1.66, 4.864, 8.63], [2.139, 3.711, 7.598], [3.01, 5.984, 12.255], [8.226, 9.535, 12.106], [5.385, 3.773, 11.8], [2.439, 8.797, 9.517], [7.954, 4.515, 6.108], [7.089, 5.888, 10.763], [3.749, 8.804, 8.545], [10.024, 2.492, 7.529], [2.183, 3.877, 5.977], [5.808, 2.867, 10.465], [4.959, 3.397, 7.923], [0.096, 10.224, 13.337], [0.394, 4.312, 16.25], [3.728, 3.622, 5.547], [8.817, 10.15, 6.244], [9.662, 0.844, 5.512], [1.021, 2.878, 5.382], [1.15, 9.013, 8.542], [5.77, 5.305, 11.518], [6.557, 6.318, 9.276], [2.187, 6.271, 8.035], [1.15, 4.075, 12.152], [3.083, 0.896, 11.175], [5.723, 0.973, 8.322], [9.493, 8.455, 10.011], [2.61, 10.034, 10.501], [6.803, 7.678, 8.395], [1.872, 5.429, 5.568], [10.202, 9.527, 9.026], [5.679, 7.827, 7.226], [1.823, 1.41, 12.058], [5.149, 3.364, 6.295], [10.038, 2.383, 5.901], [9.385, 9.998, 7.745], [8.171, 4.303, 7.723], [5.798, 0.552, 6.74], [3.65, 1.752, 9.879], [9.48, 3.697, 8.471], [8.848, 3.365, 5.362], [9.699, 1.874, 12.066], [4.233, 8.568, 7.03], [8.068, 8.589, 10.798], [9.359, 2.935, 9.852], [7.244, 10.468, 6.36], [8.555, 5.945, 5.591], [9.135, 7.288, 6.31], [3.788, 3.568, 11.988], [5.028, 2.252, 9.128], [8.223, 7.359, 7.669], [0.26, 7.228, 6.488], [1.817, 6.752, 6.524], [8.934, 8.699, 5.509], [9.263, 1.485, 10.531], [0.981, 1.349, 23.202], [4.834, 4.855, 19.498], [3.576, 3.099, 22.117], [10.294, 8.241, 19.506], [8.824, 6.599, 22.094], [8.457, 4.939, 18.093], [2.459, 4.848, 21.822], [9.634, 3.303, 16.449], [7.704, 4.85, 21.81], [2.477, 2.918, 18.227], [4.946, 3.103, 23.591], [7.388, 10.093, 23.627], [6.24, 1.347, 23.214], [9.183, 8.306, 17.83], [3.576, 6.601, 22.115], [0.192, 1.43, 16.17], [8.822, 10.099, 22.093], [2.133, 3.097, 23.638], [9.382, 10.13, 19.888], [1.809, 7.401, 16.178], [1.18, 1.154, 18.1], [6.241, 4.849, 23.211], [10.191, 3.099, 23.569], [0.985, 4.846, 23.204], [9.415, 10.405, 15.934], [6.674, 1.01, 18.141], [3.762, 3.014, 19.985], [4.986, 1.355, 21.632], [4.986, 8.349, 21.63], [7.39, 6.599, 23.625], [2.131, 6.599, 23.631], [4.283, 10.086, 19.865], [7.705, 8.348, 21.806], [10.233, 1.352, 21.612], [6.154, 3.349, 19.088], [8.954, 3.083, 19.913], [10.234, 8.353, 21.614], [6.217, 6.367, 15.38], [8.228, 4.935, 13.931], [6.242, 8.346, 23.209], [8.962, 9.48, 14.17], [7.389, 3.1, 23.627], [0.985, 8.35, 23.202], [3.756, 6.616, 20.034], [3.574, 10.102, 22.114], [4.945, 10.102, 23.586], [6.717, 3.592, 16.19], [2.13, 10.1, 23.635], [5.125, 1.426, 19.359], [8.984, 6.647, 19.998], [7.709, 3.038, 17.744], [6.756, 8.788, 18.613], [10.192, 6.6, 23.568], [4.945, 6.601, 23.59], [0.95, 3.29, 19.499], [5.067, 8.202, 19.46], [3.342, 4.843, 18.1], [2.246, 6.718, 18.057], [0.972, 6.479, 19.642], [10.082, 4.948, 19.43], [8.822, 3.1, 22.094], [10.247, 1.526, 19.51], [2.458, 1.351, 21.819], [10.233, 4.847, 21.616], [9.092, 1.385, 17.848], [2.46, 8.353, 21.821], [4.984, 4.854, 21.631], [1.633, 3.232, 16.41], [10.189, 10.105, 23.568], [7.704, 1.348, 21.816], [6.055, 6.31, 18.878], [8.01, 10.032, 17.518], [3.942, 7.976, 17.83], [7.577, 6.818, 17.395], [1.774, 0.248, 15.65], [4.278, 9.239, 15.307], [1.495, 8.694, 18.554], [9.738, 4.662, 12.706], [6.694, 0.759, 12.427], [0.577, 5.3, 17.545], [7.592, 0.606, 14.129], [5.826, 8.975, 13.271], [0.622, 7.029, 14.818], [5.842, 8.175, 14.961], [0.391, 5.163, 14.898], [2.846, 9.778, 16.989], [0.342, 2.165, 14.272], [6.615, 4.55, 14.66], [3.843, 1.475, 17.853], [4.072, 9.512, 13.444], [7.566, 7.243, 11.516], [9.449, 7.727, 14.873], [7.216, 8.931, 15.979], [4.267, 0.528, 12.278]]}, "structure_after_r2SCAN": {"cell_angstrom": [10.5, 10.5, 29.0], "elements": "O O O O O Si Si O O O O O O O Si O O Si O O O Si Si Si Si O O Si O O O Si O Si O O O O O O O Si O O O Si O Si O O Si Si O O Si O Si O O Si Si O O O Si O Si O O Si O Si Hf Hf Hf Hf Hf O O O O Hf O O Hf O Hf Hf Hf O O O O Hf O Hf O O O O O O O O O O O O O O O Hf Hf O Hf O Hf O O O Hf O Hf O O O O Hf O Hf O Hf Hf Hf O O O O O O O O O Hf O Ce O O O Ce Ce O O O Ga Ga O Ce O Ga O Ga O O O O", "tags": "1110111100111110000111101000101100000110110110000100000100101100011000012121212121222121221112221112222122112112122122121111221111112122122122111111111111111111111111", "positions_angstrom": [[0.632, 7.079, 12.682], [2.167, 7.559, 10.474], [2.415, 4.628, 10.004], [6.349, 4.383, 5.843], [7.001, 8.82, 9.557], [2.133, 7.343, 12.082], [2.475, 4.541, 11.617], [2.739, 8.516, 12.956], [3.03, 7.819, 6.196], [0.044, 4.913, 8.574], [10.302, 0.388, 9.914], [6.047, 3.369, 13.145], [7.703, 0.987, 10.425], [8.152, 4.773, 10.838], [0.438, 1.252, 12.789], [4.617, 9.996, 6.364], [5.6, 1.878, 5.85], [1.66, 4.864, 8.63], [2.139, 3.711, 7.598], [2.926, 5.94, 12.296], [8.235, 9.482, 12.047], [5.284, 3.787, 11.773], [2.448, 8.808, 9.492], [7.954, 4.515, 6.108], [6.976, 5.834, 10.684], [3.749, 8.804, 8.545], [10.024, 2.492, 7.529], [2.183, 3.877, 5.977], [5.742, 2.84, 10.481], [4.959, 3.397, 7.923], [0.163, 10.205, 13.191], [0.574, 4.361, 15.93], [3.728, 3.622, 5.547], [8.817, 10.15, 6.244], [9.662, 0.844, 5.512], [1.021, 2.878, 5.382], [1.15, 9.013, 8.542], [5.635, 5.33, 11.454], [6.468, 6.319, 9.229], [2.187, 6.271, 8.035], [0.994, 4.124, 12.044], [3.047, 0.944, 11.078], [5.723, 0.973, 8.322], [9.517, 8.409, 9.981], [2.613, 10.026, 10.498], [6.803, 7.678, 8.395], [1.872, 5.429, 5.568], [10.202, 9.527, 9.026], [5.679, 7.827, 7.226], [1.748, 1.496, 11.851], [5.149, 3.364, 6.295], [10.038, 2.383, 5.901], [9.385, 9.998, 7.745], [8.171, 4.303, 7.723], [5.798, 0.552, 6.74], [3.599, 1.765, 9.771], [9.48, 3.697, 8.471], [8.848, 3.365, 5.362], [9.579, 1.772, 12.022], [4.233, 8.568, 7.03], [8.095, 8.521, 10.768], [9.414, 2.928, 9.848], [7.244, 10.468, 6.36], [8.555, 5.945, 5.591], [9.135, 7.288, 6.31], [3.697, 3.544, 11.986], [5.013, 2.25, 9.103], [8.223, 7.359, 7.669], [0.26, 7.228, 6.488], [1.817, 6.752, 6.524], [8.934, 8.699, 5.509], [9.231, 1.467, 10.467], [1.219, 1.458, 22.853], [5.082, 4.981, 19.138], [3.814, 3.208, 21.768], [10.516, 8.327, 19.168], [9.062, 6.708, 21.745], [8.67, 5.08, 17.774], [2.697, 4.957, 21.472], [9.812, 3.381, 16.209], [7.942, 4.959, 21.46], [2.697, 3.084, 17.884], [5.184, 3.212, 23.241], [7.626, 10.202, 23.278], [6.478, 1.456, 22.864], [9.39, 8.352, 17.514], [3.814, 6.71, 21.765], [0.376, 1.463, 15.932], [9.06, 10.208, 21.744], [2.371, 3.206, 23.289], [9.562, 10.225, 19.518], [1.979, 7.442, 15.861], [1.453, 1.25, 17.847], [6.479, 4.958, 22.861], [10.429, 3.208, 23.22], [1.223, 4.956, 22.855], [9.594, 10.423, 15.739], [6.896, 1.132, 17.854], [3.973, 3.145, 19.64], [5.224, 1.464, 21.282], [5.224, 8.458, 21.281], [7.628, 6.708, 23.276], [2.369, 6.708, 23.282], [4.48, 10.198, 19.47], [7.943, 8.457, 21.457], [10.471, 1.461, 21.263], [6.41, 3.447, 18.879], [9.186, 3.203, 19.57], [10.472, 8.462, 21.265], [6.267, 6.496, 15.132], [8.271, 4.994, 13.85], [6.48, 8.456, 22.86], [9.023, 9.483, 14.038], [7.627, 3.209, 23.278], [1.223, 8.459, 22.852], [3.999, 6.708, 19.698], [3.812, 10.211, 21.764], [5.183, 10.211, 23.236], [6.801, 3.778, 16.065], [2.368, 10.209, 23.285], [5.341, 1.569, 19.04], [9.231, 6.744, 19.681], [7.94, 3.157, 17.494], [6.981, 8.892, 18.327], [10.43, 6.709, 23.219], [5.183, 6.71, 23.241], [1.178, 3.408, 19.169], [5.291, 8.29, 19.112], [3.594, 4.966, 17.728], [2.477, 6.829, 17.686], [1.208, 6.589, 19.28], [10.315, 5.065, 19.085], [9.06, 3.209, 21.745], [10.494, 1.647, 19.194], [2.696, 1.46, 21.47], [10.471, 4.956, 21.267], [9.322, 1.478, 17.578], [2.698, 8.462, 21.471], [5.222, 4.963, 21.282], [1.818, 3.289, 16.068], [10.427, 10.214, 23.218], [7.942, 1.458, 21.466], [6.27, 6.418, 18.47], [8.244, 10.134, 17.335], [4.156, 8.093, 17.495], [7.818, 6.905, 16.933], [1.945, 0.287, 15.429], [4.433, 9.43, 15.131], [1.705, 8.81, 18.218], [9.658, 5.062, 12.449], [6.716, 0.783, 12.329], [0.816, 5.349, 17.219], [7.657, 0.607, 14.015], [5.828, 9.049, 13.034], [0.704, 7.098, 14.623], [5.918, 8.315, 14.754], [0.503, 5.237, 14.603], [3.088, 10.015, 16.854], [0.424, 2.169, 14.094], [6.62, 4.641, 14.49], [4.085, 1.655, 17.508], [4.075, 9.616, 13.301], [7.677, 7.109, 11.445], [9.475, 7.679, 14.749], [7.383, 8.992, 15.72], [4.231, 0.638, 12.194]]}, "run_times": ["melt and quench of 2 cells with the learned potential PET-MAD, 64 runs (166 atoms): 2,570 to 5,156 s each on 4 vCPUs (AMD EPYC, Intel Xeon).", "r²SCAN relaxation, 128 runs (166 atoms): 388 to 4,850 s each on 16 vCPUs (AMD EPYC, Intel Xeon).", "HSE06 single point, 4 runs (166 atoms): 879 to 1,239 s each on 16 vCPUs (AMD EPYC, Intel Xeon)."]}